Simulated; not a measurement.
{"series": "Exchange of hydroxide, oxide or water for C₅H₈O₂, to give M(IV) with 1 × acetylacetonate, at a net charge of +2", "what_changes": "the element M", "about": "These values are gathered from the members' own records, and the series may have further members that aren't given here. A pair of members is compared in the methods that have both. The methods disagree on it if two put it in opposite orders, each by more than any stated margin, and it's otherwise too close to tell if one is within that margin. Signs are counted likewise. A percentage is null where the mean size is within the margin. Agreement between methods doesn't show that they're right.", "quantities": [{"quantity": "log₁₀ K of exchange, with 12 outer waters", "methods_and_checks": ["Single points in def2-TZVPD and SMD water, with any CCSD(T) in a local approximation (DLPNO) and near its basis limit, on B3LYP-D4's structures and vibrations of the lowest forms that a learned potential proposed, at 25 °C. Any CCSD(T) has ωB97M-V's outer waters. All methods share their arrangements, which scatter by about 6 kJ/mol a solute, so small differences between members may be chance. We found too few measured constants of this sort to check it. As a rough guide, this is the check of our binding constants. Against 553 binding constants that were measured, or follow from measured constants, ωB97M-V's values with 12 outer waters were 2.5 powers of ten off on average (50% of their mean size), with a mean error of +1.8.", {"for": ["Ti"], "about": "The local approximation can err more for a metal's oxo ions than for other species. On seven such reactions it was within 0.04 eV of canonical CCSD(T) for four, and off by 1.0, 2.2 and 2.3 powers of ten for the rest, the last being for HMnO₄'s pKa with no outer waters, which it puts at −2.0 against the canonical −4.3 (about 50% off)."}], "members": [{"member": "Ti", "note": "[TiO(H₂O)₅]²⁺ + C₅H₈O₂ ⇌ [Ti(C₅H₇O₂)(OH)(H₂O)₃]²⁺ + 2 H₂O.", "ωB97M-V": 3.9, "PBE0-D3(BJ)": 6.9, "r²SCAN-D4": 9.6}, {"member": "Zr", "note": "[Zr(OH)₂(H₂O)₆]²⁺ + C₅H₈O₂ ⇌ [Zr(C₅H₇O₂)(OH)(H₂O)₄]²⁺ + 3 H₂O.", "ωB97M-V": 5.0, "PBE0-D3(BJ)": 10.7, "r²SCAN-D4": 8.6}, {"member": "Hf", "note": "[Hf(OH)₂(H₂O)₆]²⁺ + C₅H₈O₂ ⇌ [Hf(C₅H₇O₂)(OH)(H₂O)₄]²⁺ + 3 H₂O.", "ωB97M-V": 8.2, "PBE0-D3(BJ)": 12.5, "r²SCAN-D4": 10.6}]}, {"quantity": "log₁₀ K of exchange, with no outer waters", "methods_and_checks": ["Single points in def2-TZVPD and SMD water, with any CCSD(T) in a local approximation (DLPNO) and near its basis limit, on B3LYP-D4's structures and vibrations of the lowest forms that a learned potential proposed, at 25 °C. Each species' form was chosen by ωB97M-V, allowing for outer waters, and so needn't be its lowest without them, or in another method. We found too few measured constants of this sort to check it. As a rough guide, this is the check of our binding constants. Against 553 binding constants that were measured, or follow from measured constants, ωB97M-V's values with no outer waters were 9.3 powers of ten off on average (185% of their mean size), with a mean error of +9.3.", {"for": ["Ti"], "about": "The local approximation can err more for a metal's oxo ions than for other species. On seven such reactions it was within 0.04 eV of canonical CCSD(T) for four, and off by 1.0, 2.2 and 2.3 powers of ten for the rest, the last being for HMnO₄'s pKa with no outer waters, which it puts at −2.0 against the canonical −4.3 (about 50% off)."}], "members": [{"member": "Ti", "note": "[TiO(H₂O)₅]²⁺ + C₅H₈O₂ ⇌ [Ti(C₅H₇O₂)(OH)(H₂O)₃]²⁺ + 2 H₂O.", "ωB97M-V": 1.8, "PBE0-D3(BJ)": 5.6, "r²SCAN-D4": 7.6, "LC-ωPBE-D3(BJ)": 0.2}, {"member": "Zr", "note": "[Zr(OH)₂(H₂O)₆]²⁺ + C₅H₈O₂ ⇌ [Zr(C₅H₇O₂)(OH)(H₂O)₄]²⁺ + 3 H₂O.", "ωB97M-V": 8.5, "PBE0-D3(BJ)": 11.6, "r²SCAN-D4": 10.3, "LC-ωPBE-D3(BJ)": 9.0}, {"member": "Hf", "note": "[Hf(OH)₂(H₂O)₆]²⁺ + C₅H₈O₂ ⇌ [Hf(C₅H₇O₂)(OH)(H₂O)₄]²⁺ + 3 H₂O.", "ωB97M-V": 8.5, "PBE0-D3(BJ)": 11.6, "r²SCAN-D4": 10.3, "LC-ωPBE-D3(BJ)": 9.0}]}, {"quantity": "the product's shortest bond from the centre to that ligand, in Å", "methods_and_checks": ["B3LYP-D4 in C-PCM water, with no outer waters. Each species' form was chosen by ωB97M-V, allowing for outer waters, and so needn't be its lowest without them, or in another method."], "members": [{"member": "Ti", "note": "In [Ti(C₅H₇O₂)(OH)(H₂O)₃]²⁺.", "B3LYP-D4": 1.907}, {"member": "Zr", "note": "In [Zr(C₅H₇O₂)(OH)(H₂O)₄]²⁺.", "B3LYP-D4": 2.117}, {"member": "Hf", "note": "In [Hf(C₅H₇O₂)(OH)(H₂O)₄]²⁺.", "B3LYP-D4": 2.115}]}]}